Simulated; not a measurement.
{"series": "on α-cristobalite SiO₂(101) with 4.9 single silanols per nm²: first M(NMe₂)₄ binds at O–H and loses NMe₂ as HNMe₂; and in this step the grafted group's NMe₂ gives a hydrogen to the central atom and leaves", "what_changes": "the central atom M", "about": "These values are gathered from the members' own records, and the series may have further members that aren't given here. A pair of members is compared in the methods that have both. The methods disagree on it if two put it in opposite orders, each by more than any stated margin, and it's otherwise too close to tell if one is within that margin. Signs are counted likewise. A percentage is null where the mean size is within the margin. Agreement between methods doesn't show that they're right.", "quantities": [{"quantity": "the barrier from the lowest earlier minimum on the surface to the saddle, in eV", "methods_and_checks": [{"for": ["Mo", "Sn", "V"], "about": "Plane-wave PAW DFT on slabs in the DFT code, with no zero-point terms. A learned potential proposed the structures, r²SCAN+rVV10 converged them, and any other method is a single point on those. This sort of step hasn't been checked against measurements. Where 17 of our saddles' energies from the gas were set against experiments, mostly for small molecules on silicon and metals, r²SCAN+rVV10 was off by 0.38 eV on average (70% of their mean size), and too low in 16. On the same structures the error was 0.30 eV (55%) in rev-vdW-DF2, 0.28 eV (51%) in RPBE. RPBE has no dispersion term, so can put a state that dispersion binds, as it does a large adsorbed molecule, far too high. The methods' agreement is therefore also counted without it. A value “on a cluster” is a hybrid's on the slab, corrected to the named method on a cluster that is cut from it, and so isn't independent of that hybrid's."}, {"for": ["Zr"], "about": "Plane-wave PAW DFT on slabs in the DFT code, with no zero-point terms. A learned potential proposed the structures, r²SCAN+rVV10 converged them, and any other method is a single point on those. This sort of step hasn't been checked against measurements. Where 17 of our saddles' energies from the gas were set against experiments, mostly for small molecules on silicon and metals, r²SCAN+rVV10 was off by 0.38 eV on average (70% of their mean size), and too low in 16. On the same structures the error was 0.30 eV (55%) in rev-vdW-DF2, 0.28 eV (51%) in RPBE. RPBE has no dispersion term, so can put a state that dispersion binds, as it does a large adsorbed molecule, far too high. The methods' agreement is therefore also counted without it."}], "members": [{"member": "Mo", "note": "Its own record lists a doubt.", "r²SCAN+rVV10": 0.81, "HSE06-D3(BJ)": 1.11, "rev-vdW-DF2": 0.75, "RPBE": 1.0, "ωB97M-V": 1.19}, {"member": "Sn", "note": "Its own record lists a doubt.", "r²SCAN+rVV10": 2.17, "CCSD(T) on a cluster": 2.46, "HSE06-D3(BJ)": 2.4, "rev-vdW-DF2": 2.08, "RPBE": 2.23, "ωB97M-V": 2.44}, {"member": "V", "note": "Its own record lists a doubt. ", "r²SCAN+rVV10": 2.22, "CCSD(T) on a cluster": 2.13, "HSE06-D3(BJ)": 2.36, "rev-vdW-DF2": 2.15, "RPBE": 2.44, "ωB97M-V": 2.14}, {"member": "Zr", "note": "Its own record lists a doubt. It counts from a metastable form of the surface, which other members may not.", "r²SCAN+rVV10": 1.65, "HSE06-D3(BJ)": 1.79, "rev-vdW-DF2": 1.6, "RPBE": 1.74, "ωB97M-V": 1.68}], "agreement": {"margin": 0.03, "all methods but RPBE and CCSD(T) on a cluster": {"on_each_member's_sign": {"agree": 4, "disagree": 0}, "on_each_pair's_order": {"agree": 5, "disagree": 1}}, "all methods": {"on_each_member's_sign": {"agree": 4, "disagree": 0}, "on_each_pair's_order": {"agree": 5, "disagree": 1}}, "HSE06-D3(BJ) against r²SCAN+rVV10": {"on_each_member's_sign": {"agree": 4, "disagree": 0}, "on_each_pair's_order": {"agree": 5, "disagree": 1}, "mean_difference": 0.202, "mean_absolute_difference_as_percent_of_the_mean_size": 11.8, "mean_absolute_difference_in_changes_between_members_as_percent_of_their_mean_size": 12.0}, "rev-vdW-DF2 against r²SCAN+rVV10": {"on_each_member's_sign": {"agree": 4, "disagree": 0}, "on_each_pair's_order": {"agree": 6, "disagree": 0}, "mean_difference": -0.0675, "mean_absolute_difference_as_percent_of_the_mean_size": 3.9, "mean_absolute_difference_in_changes_between_members_as_percent_of_their_mean_size": 2.7}, "ωB97M-V against r²SCAN+rVV10": {"on_each_member's_sign": {"agree": 4, "disagree": 0}, "on_each_pair's_order": {"agree": 5, "disagree": 1}, "mean_difference": 0.15, "mean_absolute_difference_as_percent_of_the_mean_size": 11.1, "mean_absolute_difference_in_changes_between_members_as_percent_of_their_mean_size": 34.1}, "RPBE against r²SCAN+rVV10": {"on_each_member's_sign": {"agree": 4, "disagree": 0}, "on_each_pair's_order": {"agree": 6, "disagree": 0}, "mean_difference": 0.14, "mean_absolute_difference_as_percent_of_the_mean_size": 8.2, "mean_absolute_difference_in_changes_between_members_as_percent_of_their_mean_size": 12.2}, "CCSD(T) on a cluster against r²SCAN+rVV10": {"on_each_member's_sign": {"agree": 2, "disagree": 0}, "on_each_pair's_order": {"agree": 0, "disagree": 1}, "mean_difference": 0.1, "mean_absolute_difference_as_percent_of_the_mean_size": 8.7, "mean_absolute_difference_in_changes_between_members_as_percent_of_their_mean_size": 760.0}}}, {"quantity": "the largest rise on the whole way from the reactants to the products, any desorption included, in eV", "methods_and_checks": [{"for": ["Mo", "Sn", "V"], "about": "Plane-wave PAW DFT on slabs in the DFT code, with no zero-point terms. A learned potential proposed the structures, r²SCAN+rVV10 converged them, and any other method is a single point on those. This sort of step hasn't been checked against measurements. Where 17 of our saddles' energies from the gas were set against experiments, mostly for small molecules on silicon and metals, r²SCAN+rVV10 was off by 0.38 eV on average (70% of their mean size), and too low in 16. On the same structures the error was 0.30 eV (55%) in rev-vdW-DF2, 0.28 eV (51%) in RPBE. RPBE has no dispersion term, so can put a state that dispersion binds, as it does a large adsorbed molecule, far too high. The methods' agreement is therefore also counted without it. A value “on a cluster” is a hybrid's on the slab, corrected to the named method on a cluster that is cut from it, and so isn't independent of that hybrid's."}, {"for": ["Zr"], "about": "Plane-wave PAW DFT on slabs in the DFT code, with no zero-point terms. A learned potential proposed the structures, r²SCAN+rVV10 converged them, and any other method is a single point on those. This sort of step hasn't been checked against measurements. Where 17 of our saddles' energies from the gas were set against experiments, mostly for small molecules on silicon and metals, r²SCAN+rVV10 was off by 0.38 eV on average (70% of their mean size), and too low in 16. On the same structures the error was 0.30 eV (55%) in rev-vdW-DF2, 0.28 eV (51%) in RPBE. RPBE has no dispersion term, so can put a state that dispersion binds, as it does a large adsorbed molecule, far too high. The methods' agreement is therefore also counted without it."}], "members": [{"member": "Mo", "note": "Its own record lists a doubt.", "r²SCAN+rVV10": 2.15, "HSE06-D3(BJ)": 2.15, "rev-vdW-DF2": 2.02, "RPBE": 1.33, "ωB97M-V": 2.06}, {"member": "Sn", "note": "Its own record lists a doubt.", "r²SCAN+rVV10": 2.17, "CCSD(T) on a cluster": 2.46, "HSE06-D3(BJ)": 2.4, "rev-vdW-DF2": 2.08, "RPBE": 2.23, "ωB97M-V": 2.44}, {"member": "V", "note": "Its own record lists a doubt. ", "r²SCAN+rVV10": 2.47, "CCSD(T) on a cluster": 2.39, "HSE06-D3(BJ)": 2.42, "rev-vdW-DF2": 2.29, "RPBE": 2.44, "ωB97M-V": 2.25}, {"member": "Zr", "note": "Its own record lists a doubt. It counts from a metastable form of the surface, which other members may not.", "r²SCAN+rVV10": 2.41, "HSE06-D3(BJ)": 2.41, "rev-vdW-DF2": 2.27, "RPBE": 1.74, "ωB97M-V": 2.31}], "agreement": {"margin": 0.03, "all methods but RPBE and CCSD(T) on a cluster": {"on_each_member's_sign": {"agree": 4, "disagree": 0}, "on_each_pair's_order": {"agree": 2, "disagree": 3, "too_close_to_tell": 1}}, "all methods": {"on_each_member's_sign": {"agree": 4, "disagree": 0}, "on_each_pair's_order": {"agree": 2, "disagree": 3, "too_close_to_tell": 1}}, "HSE06-D3(BJ) against r²SCAN+rVV10": {"on_each_member's_sign": {"agree": 4, "disagree": 0}, "on_each_pair's_order": {"agree": 2, "disagree": 0, "too_close_to_tell": 4}, "mean_difference": 0.045, "mean_absolute_difference_as_percent_of_the_mean_size": 3.0, "mean_absolute_difference_in_changes_between_members_as_percent_of_their_mean_size": 70.0}, "rev-vdW-DF2 against r²SCAN+rVV10": {"on_each_member's_sign": {"agree": 4, "disagree": 0}, "on_each_pair's_order": {"agree": 4, "disagree": 0, "too_close_to_tell": 2}, "mean_difference": -0.135, "mean_absolute_difference_as_percent_of_the_mean_size": 5.9, "mean_absolute_difference_in_changes_between_members_as_percent_of_their_mean_size": 23.3}, "ωB97M-V against r²SCAN+rVV10": {"on_each_member's_sign": {"agree": 4, "disagree": 0}, "on_each_pair's_order": {"agree": 2, "disagree": 3, "too_close_to_tell": 1}, "mean_difference": -0.035, "mean_absolute_difference_as_percent_of_the_mean_size": 7.4, "mean_absolute_difference_in_changes_between_members_as_percent_of_their_mean_size": 123.3}, "RPBE against r²SCAN+rVV10": {"on_each_member's_sign": {"agree": 4, "disagree": 0}, "on_each_pair's_order": {"agree": 4, "disagree": 1, "too_close_to_tell": 1}, "mean_difference": -0.365, "mean_absolute_difference_as_percent_of_the_mean_size": 17.2, "mean_absolute_difference_in_changes_between_members_as_percent_of_their_mean_size": 273.3}, "CCSD(T) on a cluster against r²SCAN+rVV10": {"on_each_member's_sign": {"agree": 2, "disagree": 0}, "on_each_pair's_order": {"agree": 0, "disagree": 1}, "mean_difference": 0.105, "mean_absolute_difference_as_percent_of_the_mean_size": 8.0, "mean_absolute_difference_in_changes_between_members_as_percent_of_their_mean_size": 123.3}}}, {"quantity": "the reaction energy, in eV", "methods_and_checks": [{"for": ["Mo", "Sn", "V"], "about": "Plane-wave PAW DFT on slabs in the DFT code, with no zero-point terms. A learned potential proposed the structures, r²SCAN+rVV10 converged them, and any other method is a single point on those. This sort of step hasn't been checked against measurements. Where 17 of our saddles' energies from the gas were set against experiments, mostly for small molecules on silicon and metals, r²SCAN+rVV10 was off by 0.38 eV on average (70% of their mean size), and too low in 16. On the same structures the error was 0.30 eV (55%) in rev-vdW-DF2, 0.28 eV (51%) in RPBE. RPBE has no dispersion term, so can put a state that dispersion binds, as it does a large adsorbed molecule, far too high. The methods' agreement is therefore also counted without it. A value “on a cluster” is a hybrid's on the slab, corrected to the named method on a cluster that is cut from it, and so isn't independent of that hybrid's."}, {"for": ["Zr"], "about": "Plane-wave PAW DFT on slabs in the DFT code, with no zero-point terms. A learned potential proposed the structures, r²SCAN+rVV10 converged them, and any other method is a single point on those. This sort of step hasn't been checked against measurements. Where 17 of our saddles' energies from the gas were set against experiments, mostly for small molecules on silicon and metals, r²SCAN+rVV10 was off by 0.38 eV on average (70% of their mean size), and too low in 16. On the same structures the error was 0.30 eV (55%) in rev-vdW-DF2, 0.28 eV (51%) in RPBE. RPBE has no dispersion term, so can put a state that dispersion binds, as it does a large adsorbed molecule, far too high. The methods' agreement is therefore also counted without it."}], "members": [{"member": "Mo", "note": "Its own record lists a doubt.", "r²SCAN+rVV10": 2.15, "HSE06-D3(BJ)": 2.15, "rev-vdW-DF2": 2.02, "RPBE": 1.33, "ωB97M-V": 2.06}, {"member": "Sn", "note": "Its own record lists a doubt.", "r²SCAN+rVV10": 1.37, "HSE06-D3(BJ)": 1.4, "rev-vdW-DF2": 1.21, "RPBE": 0.65, "ωB97M-V": 1.32}, {"member": "V", "note": "Its own record lists a doubt. ", "r²SCAN+rVV10": 2.36, "HSE06-D3(BJ)": 2.32, "rev-vdW-DF2": 2.18, "RPBE": 1.45, "ωB97M-V": 2.24}, {"member": "Zr", "note": "Its own record lists a doubt. It counts from a metastable form of the surface, which other members may not.", "r²SCAN+rVV10": 2.35, "HSE06-D3(BJ)": 2.37, "rev-vdW-DF2": 2.19, "RPBE": 1.42, "ωB97M-V": 2.29}], "agreement": {"margin": 0.03, "all methods but RPBE": {"on_each_member's_sign": {"agree": 4, "disagree": 0}, "on_each_pair's_order": {"agree": 5, "disagree": 0, "too_close_to_tell": 1}}, "all methods": {"on_each_member's_sign": {"agree": 4, "disagree": 0}, "on_each_pair's_order": {"agree": 5, "disagree": 0, "too_close_to_tell": 1}}, "HSE06-D3(BJ) against r²SCAN+rVV10": {"on_each_member's_sign": {"agree": 4, "disagree": 0}, "on_each_pair's_order": {"agree": 5, "disagree": 0, "too_close_to_tell": 1}, "mean_difference": 0.0025, "mean_absolute_difference_as_percent_of_the_mean_size": 1.1, "mean_absolute_difference_in_changes_between_members_as_percent_of_their_mean_size": 7.3}, "rev-vdW-DF2 against r²SCAN+rVV10": {"on_each_member's_sign": {"agree": 4, "disagree": 0}, "on_each_pair's_order": {"agree": 5, "disagree": 0, "too_close_to_tell": 1}, "mean_difference": -0.157, "mean_absolute_difference_as_percent_of_the_mean_size": 7.7, "mean_absolute_difference_in_changes_between_members_as_percent_of_their_mean_size": 4.7}, "ωB97M-V against r²SCAN+rVV10": {"on_each_member's_sign": {"agree": 4, "disagree": 0}, "on_each_pair's_order": {"agree": 5, "disagree": 0, "too_close_to_tell": 1}, "mean_difference": -0.08, "mean_absolute_difference_as_percent_of_the_mean_size": 3.9, "mean_absolute_difference_in_changes_between_members_as_percent_of_their_mean_size": 7.6}, "RPBE against r²SCAN+rVV10": {"on_each_member's_sign": {"agree": 4, "disagree": 0}, "on_each_pair's_order": {"agree": 5, "disagree": 0, "too_close_to_tell": 1}, "mean_difference": -0.845, "mean_absolute_difference_as_percent_of_the_mean_size": 41.1, "mean_absolute_difference_in_changes_between_members_as_percent_of_their_mean_size": 22.7}}}]}